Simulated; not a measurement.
{"formula": "ScNi", "space_group": "Pm-3m", "property": "relaxed structure and ground state", "method": {"name": "optB88-vdW", "program": "VASP 6.6.1", "in_general": "The crystal is relaxed with density functional theory in VASP, a plane-wave PAW code, using optB88-vdW, a nonlocal van der Waals functional, with spin. DFT starts from a learned potential's guess (PET-MAD or PET-OMat) where that lies near the starting structure, and from the starting structure too where the guess goes far. A few collinear magnetic orders are tried wherever a moment survives, and the relaxation keeps the starting symmetry unless such an order lowers it. All this is at 0 K, for perfectly ordered crystals, without zero-point energy, spin–orbit coupling or a Hubbard U. VASP gives the energies, forces and stresses, and our own optimiser moves the atoms and the cell, with the stress corrected for the finite cutoff."}, "values": {"volume_Å3_per_atom": 15.63, "density_g_per_cm3": 5.5, "formation_energy_eV_per_atom": -0.581, "band_gap_eV": 0.0, "magnetic_order": "none"}, "structure": {"cell": {"a": 3.15}, "sites": [["Sc", "1a", 0, 0, 0], ["Ni", "1b", 0.5, 0.5, 0.5]], "relaxed_in": "optB88-vdW", "starting_structure": "a measured one from the Crystallography Open Database", "before_relaxation": {"space_group": "Pm-3m", "cell": {"a": 3.171}, "sites": [["Sc", "1a", 0, 0, 0], ["Ni", "1b", 0.5, 0.5, 0.5]]}}, "measured": ["Measured at an unlisted temperature: a = 3.171 Å (Transactions of the Metallurgical Society of AIME 224, 1082, 1962; COD 1523178). The relaxed volume is 2.0% smaller."], "notes_on_the_results": {"notes": ["Relaxed ScNi: space group Pm-3m, 2 atoms in the primitive cell, 15.63 Å³ per atom, 5.50 g/cm³", "Neighbours: Sc has 8 Ni at 2.73 Å and 6 Sc at 3.15 Å. Ni has 8 Sc at 2.73 Å and 6 Ni at 3.15 Å.", "Formation energy: −0.581 eV per atom, from hcp Sc (space group P6_3/mmc) and ferromagnetic fcc Ni (space group Fm-3m).", "Magnetism: no moments. No lower state came from starting with parallel or opposed spins.", "Band gap (optB88-vdW): none, so it is a metal. The density of states at the Fermi level, averaged over about 0.1 eV, is 0.68 per eV per atom."]}, "run_times": {"this_calculation": ["VASP, optB88-vdW single point, 14 runs (light settings): from 14 s (2 atoms, 1,458 k-points) to 96 s (4 atoms, 864 k-points, spin-polarised) on 16 vCPUs, summing to 10 min.", "The learned potential PET-OMat, finite-difference Hessian to precondition DFT's relaxation, 2 runs (2 atoms): 7 to 10 s each on 4 vCPUs (AMD EPYC).", "VASP, optB88-vdW relaxation, 2 runs (2 atoms, 3 steps): 48 s (1,458 k-points) and 71 s (3,456 k-points) on 16 vCPUs.", "VASP, optB88-vdW single point with band energies (2 atoms, 1,372 k-points, bands at 140 k-points): 22 s on 16 vCPUs (AMD EPYC).", "Together these used 3.3 vCPU-hours."]}}